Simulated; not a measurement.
{"conductor": "TiSi2 (C54)", "space_group": "Fddd (70)", "shape": "a free-standing wire along [100]", "atoms_in_the_bare_cut's_repeat": "Ti22Si44", "nominal_diameter_nm_at_r²SCAN's_lattice": 1.57, "series": ["The wires of TiSi2 (C54) along [100]"], "about": "The ballistic conductance counts the channels that are open along the current, with the atoms at rest. It's the most that this perfect periodic structure could pass, with ideal contacts, and isn't a resistivity: a real line conducts far less once it's longer than a mean free path, and roughness can scatter its surface's states most.", "method": "Plane-wave PAW DFT in VASP, in r²SCAN, PBEsol and RPBE, at 450 eV, with the datasets Si and Ti_pv, about 11 Å of vacuum and no dipole correction. The structure is r²SCAN's, and in PBEsol and RPBE it's scaled evenly to that method's own bulk volume, without being relaxed again. The self-consistent run, which gives the work function, has a Gaussian smearing of 0.06 eV, and k-points that span 60 Å or more. In its fixed potential we took the bands and their slopes at 42 k-points in r²SCAN, on a mesh that is 3 times as fine near the Fermi level. Our own script then continued each level linearly across its cell of that mesh, found the chemical potential at 300 K, and averaged the number of open channels over the electrons' energies. The bulk's values are calculated likewise, along the same direction. The nominal diameter and cross-section are those of a cylinder that holds the conductor's atoms at the bulk's mean volume for an atom. The excess energy is at 0 K, over as much of the bulk crystal as its atoms make. 1 fΩ m² is 10⁻¹⁵ Ω m², and one quantum is 77.5 µS.", "structure_found_by": "Of the round cuts of about this diameter through the crystal, we took the one that breaks the fewest bonds for its girth and keeps near the formula, by a count of bonds and not by DFT. It keeps r²SCAN's bulk lattice along its axis, in the shortest repeat. PBEsol relaxed all its atoms, both as cut and from a shaken start with no symmetry. The shaken one ended no lower, to within 16 meV, so r²SCAN then relaxed the other. Longer repeats and other packings weren't searched, so it needn't be the lowest form, and a real wire might reconstruct or break up. r²SCAN's relaxation has 0.1 eV of smearing, and k-points that span 40 Å or more. With those it also tried a start with parallel moments and one with mixed signs. No moment of 0.1 μB stayed that lowers the cell by 3 meV, so the final runs start with no spin.", "tests": "Our sums gave free electrons' exact conductance within 1% in one, two and three dimensions, but they can miscount at a node or a small gap, usually upwards, unless the mesh there is very fine. Several metals' bulk conductances are within about 1% of those that a second code, our DFT code, gave by another method, and CoSi's and CuAl2's within 3%. A finer mesh moved most tested bulks' by at most about 1%. In six wires, of Cu, Ru, Mo, NiAl, CoSi and NbAs, a cutoff of 600 eV, 5 Å more vacuum or denser k-points in the self-consistent run moved r²SCAN's conductance by at most 1.3%, its excess energy by 0.2% and its work function by 0.09 eV (2%). Two other settings matter more. ", "lab_check": "The conductance hasn't been checked against measurements. The work functions missed our check, on 24 clean faces of ten elements, in films of 1.5 nm or more, against Derry, Kern and Worth's recommended values (as arXiv:1902.07811 quotes them). On average r²SCAN's were 0.28 eV (5.9%) off, PBEsol's 0.20 eV (4.2%) and RPBE's 0.41 eV (8.7%), mostly too low, where our mark was 5%. Their changes between faces were 38 to 43% off, against a mark of 35%, though about 89% had the right sign.", "doubts": ["Some of these results are doubtful; see the notes after them."], "results": {"r²SCAN": {"ballistic_conductance_along": {"[100]": {"in_quanta_of_2e2_over_h": 10.6, "per_area_of_the_cross_section_per_fOhm_m2": 0.424, "the_bulk's_per_fOhm_m2": 0.669, "over_the_bulk's": 0.633, "quanta_with_the_chemical_potential_shifted_by_eV": {"-0.2": 11.9, "-0.1": 11.1, "+0.1": 9.71, "+0.2": 7.78}, "conductivity_over_the_bulk's_if_all_states_had_one_lifetime": 0.307}}, "density_of_states_at_the_chemical_potential_per_eV_and_atom_of_the_conductor": 0.424, "the_bulk's_density_of_states": 0.356, "work_function_eV": 4.31, "excess_energy_eV_per_atom": 0.426, "excess_energy_per_nominal_surface_J_m2": 1.91}, "PBEsol": {"lengths_scaled_by": 0.9958, "ballistic_conductance_along": {"[100]": {"in_quanta_of_2e2_over_h": 10.6, "per_area_of_the_cross_section_per_fOhm_m2": 0.427, "the_bulk's_per_fOhm_m2": 0.672, "over_the_bulk's": 0.635, "quanta_with_the_chemical_potential_shifted_by_eV": {"-0.2": 11.9, "-0.1": 11.2, "+0.1": 9.41, "+0.2": 7.48}, "conductivity_over_the_bulk's_if_all_states_had_one_lifetime": 0.297}}, "density_of_states_at_the_chemical_potential_per_eV_and_atom_of_the_conductor": 0.463, "the_bulk's_density_of_states": 0.38, "work_function_eV": 4.31, "excess_energy_eV_per_atom": 0.476, "excess_energy_per_nominal_surface_J_m2": 2.16}, "RPBE": {"lengths_scaled_by": 1.0101, "ballistic_conductance_along": {"[100]": {"in_quanta_of_2e2_over_h": 10.6, "per_area_of_the_cross_section_per_fOhm_m2": 0.417, "the_bulk's_per_fOhm_m2": 0.661, "over_the_bulk's": 0.631, "quanta_with_the_chemical_potential_shifted_by_eV": {"-0.2": 12.0, "-0.1": 11.3, "+0.1": 9.54, "+0.2": 7.5}, "conductivity_over_the_bulk's_if_all_states_had_one_lifetime": 0.298}}, "density_of_states_at_the_chemical_potential_per_eV_and_atom_of_the_conductor": 0.484, "the_bulk's_density_of_states": 0.397, "work_function_eV": 4.17, "excess_energy_eV_per_atom": 0.38, "excess_energy_per_nominal_surface_J_m2": 1.67}}, "agreement_on_the_conductance_per_area": {"[100]": {"range_across_methods_as_percent_of_their_mean": 2, "it_is": "below the bulk's in every method"}}, "inside_the_wire": {"about": "In r²SCAN. The shares of the conductance along [100] weigh each state by its projections on the atoms' spheres, which favour d orbitals.", "a_bond_joins_atoms_of_the_ideal_cut_within_A": 3.06, "percent_of_the_bulk's_bonds_lost": 16, "mean_change_in_a_bond's_length_percent": 0.6, "widest_distance_across_between_nuclei_A": 15.3, "percent_of_atoms_that_lost_a_bond": 50, "percent_of_the_conductance_on_those": 63}, "structure_in_r²SCAN": {"repeat_A": [[4.7813, 0.0, 0.0]], "currents'_directions": {"[100]": [1.0, 0.0, 0.0]}, "atoms_A": [["Ti", 2.447, 6.097, 11.35], ["Si", 0.061, 7.444, 11.376], ["Si", 0.059, 4.763, 11.326], ["Si", 1.255, 6.781, 13.469], ["Si", 3.664, 5.373, 13.453], ["Si", 2.453, 8.814, 11.387], ["Ti", 3.626, 8.133, 13.503], ["Si", 3.648, 6.814, 9.242], ["Si", 1.243, 5.432, 9.224], ["Ti", 1.278, 4.01, 13.43], ["Ti", 1.271, 8.195, 9.255], ["Si", 2.443, 3.299, 11.303], ["Ti", 3.619, 4.056, 9.203], ["Si", 1.254, 9.503, 13.564], ["Ti", 0.054, 10.265, 11.413], ["Ti", 0.082, 6.045, 15.581], ["Si", 3.672, 9.478, 9.251], ["Si", 2.453, 7.396, 15.632], ["Si", 3.681, 2.723, 13.432], ["Si", 2.51, 4.618, 15.548], ["Ti", 0.06, 2.058, 11.291], ["Si", 1.207, 2.771, 9.157], ["Si", 0.074, 8.731, 15.564], ["Ti", 0.043, 6.14, 7.107], ["Si", 2.473, 7.559, 7.136], ["Si", 3.545, 10.892, 13.59], ["Si", 2.394, 4.743, 7.115], ["Si", 0.175, 3.101, 15.595], ["Si", 2.517, 11.278, 11.407], ["Si", 1.293, 10.902, 9.292], ["Si", 0.131, 8.95, 7.087], ["Ti", 2.421, 10.162, 15.826], ["Si", 1.287, 1.207, 13.396], ["Si", -0.058, 3.255, 6.996], ["Si", 3.613, 1.221, 9.156], ["Si", 2.402, 0.61, 11.264], ["Ti", 2.563, 1.892, 15.545], ["Ti", 2.507, 10.306, 7.1], ["Si", 3.445, 6.515, 17.703], ["Ti", 1.122, 12.267, 13.393], ["Si", 1.4, 5.176, 17.643], ["Ti", 1.014, 7.785, 17.728], ["Ti", 3.747, 12.2, 9.215], ["Ti", 2.331, 2.04, 7.008], ["Si", -0.143, 11.737, 15.559], ["Ti", 3.748, 3.922, 17.66], ["Si", -0.754, 13.309, 11.554], ["Ti", 3.706, 0.037, 13.356], ["Si", 1.415, 6.878, 5.04], ["Si", 3.236, 8.855, 18.156], ["Si", 3.43, 5.493, 5.039], ["Si", 0.068, 11.382, 6.891], ["Ti", 3.752, 8.138, 5.035], ["Ti", 1.197, 0.096, 9.11], ["Si", 0.229, 0.636, 15.495], ["Si", 1.33, 2.766, 17.764], ["Ti", 1.106, 4.221, 4.994], ["Si", -0.064, -0.565, 11.146], ["Si", 2.316, 14.656, 12.622], ["Si", 1.304, 9.328, 4.953], ["Si", -0.111, 0.82, 7.004], ["Si", 0.105, 10.265, 17.386], ["Si", 1.459, 12.871, 8.025], ["Si", 3.503, 13.299, 14.05], ["Si", 3.504, 3.104, 4.808], ["Ti", 1.522, 13.351, 10.581]]}, "notes_on_the_results": {"doubts": ["An atom moved by 1.9 Å from the ideal cut, so this has partly rebuilt itself, and may no longer have the named faces or the crystal's packing."]}, "run_times": ["r²SCAN relaxation of a bulk crystal, in VASP, 2 runs (6 atoms): 101 to 345 s each on 16 vCPUs (AMD EPYC).", "r²SCAN bands of a bulk crystal, in VASP (6 atoms): 865 s on 32 vCPUs (AMD EPYC).", "PBEsol relaxation of a bulk crystal, in VASP, 2 runs (6 atoms): 52 to 232 s each on 16 vCPUs (AMD EPYC).", "PBEsol bands of a bulk crystal, in VASP (6 atoms): 338 s on 32 vCPUs (Intel Xeon).", "RPBE relaxation of a bulk crystal, in VASP, 2 runs (6 atoms): 48 to 154 s each on 16 vCPUs (AMD EPYC).", "RPBE bands of a bulk crystal, in VASP (6 atoms): 447 s on 32 vCPUs (AMD EPYC).", "PBEsol relaxation of a wire, in VASP, which ended unfinished, 4 runs (66 atoms): 8,975 to 17,718 s each on 32 vCPUs (AMD EPYC, Intel Xeon).", "PBEsol relaxation of a wire, in VASP, 2 runs (66 atoms): 2,160 to 2,289 s each on 32 vCPUs (AMD EPYC).", "r²SCAN relaxation of a wire, in VASP, which ended unfinished (66 atoms): 16,620 s on 32 vCPUs (Intel Xeon).", "r²SCAN relaxation of a wire, in VASP (66 atoms): 8,538 s on 32 vCPUs (AMD EPYC).", "r²SCAN single point of a wire, in VASP, 2 runs (66 atoms): 2,951 to 4,952 s each on 32 vCPUs (AMD EPYC, Intel Xeon).", "r²SCAN bands of a wire, in VASP (66 atoms): 10,653 s on 32 vCPUs (AMD EPYC).", "r²SCAN single point of a bulk crystal, in VASP (6 atoms): 610 s on 16 vCPUs (AMD EPYC).", "PBEsol bands of a wire, in VASP (66 atoms): 5,073 s on 32 vCPUs (Intel Xeon).", "PBEsol single point of a bulk crystal, in VASP (6 atoms): 148 s on 16 vCPUs (AMD EPYC).", "RPBE bands of a wire, in VASP (66 atoms): 5,532 s on 32 vCPUs (AMD EPYC).", "RPBE single point of a bulk crystal, in VASP (6 atoms): 197 s on 16 vCPUs (AMD EPYC)."]}